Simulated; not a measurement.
{"reaction": "[TeOF(OH)₄]⁻ + HF ⇌ [TeOF₂(OH)₃]⁻ + H₂O", "what": "Exchange of hydroxide, oxide or water for HF, to give Te(VI) with 2 × fluoride, at a net charge of −1", "ligand": {"name": "fluoride", "as_a_neutral_molecule": "HF", "SMILES_without_its_movable_protons,_and_with_its_donors_numbered": "[F-:1]"}, "about": "An equilibrium in water at 25 °C and infinite dilution, of the sort that decides what wet etches, cleans and polishes dissolve and keep in solution. A complex here has one central atom, and is given in its lowest form found, with whatever number of bound waters that has. Ions and ligands are crossed to fill series, so many of these species would really precipitate, polymerise or react further, or form too slowly to be seen, and none of that is considered.", "series": ["Exchange of hydroxide, oxide or water for HF, to give M(VI) with 2 × fluoride, at a net charge of −1", "Exchange of hydroxide, oxide or water for L, with a charge of 0, to give Te(VI) with 2 × L, at a net charge of −1", "Exchange of hydroxide, oxide or water for HF, to give Te(VI) with n × fluoride, at a net charge of −1", "Exchange of hydroxide, oxide or water for HF, to give Te(VI) with 2 × fluoride, at a net charge of q"], "method": {"solvent": "There are two models of the water, both inside a continuum. The fuller one gives each solute 12 explicit outer waters, beyond any that are bound to its centre. The other has no outer waters. The continuum has no hydrogen bonds, and hydrates small or highly charged ions too weakly, so without outer waters a reaction that neutralises charge is often too favourable by many powers of ten.", "structures": "The learned potential OrbMol-v2, with a cheap continuum and corrections from DFT, searched the number of bound waters, the donors, the protons' places, the shape and the conformation. The lowest forms were then relaxed in B3LYP-D4 by PySCF, in C-PCM water with SMD's radii, with def2-SVP on H to F, def2-TZVP on heavier atoms (less the main groups' f functions), and diffuse functions on N, chalcogens and halogens. They were ranked by their free energy in ωB97M-V, the main method, less 8 kJ/mol for each bound water, which is our estimate of its gain from outer waters. The lowest was given outer waters, as were any close second and any likely form with one or two more bound waters, which may last only among outer ones. The lowest of those was then taken, by that method and the potential's vibrations, or by DFT's own where those were in doubt. It's used in every method. The model with no outer waters uses the form from which that cluster was begun, which needn't be its own lowest. Except under its clusters, a species is described below as it is with no outer waters.", "outer_waters": "The learned potential searched about 250 arrangements of the outer waters on that form, and B3LYP-D4 relaxed the whole of the likeliest cluster in which the solute keeps its protons and ligands. Its vibrations are from one-sided differences of DFT's forces, less the potential's estimate of their anharmonic error. A solute X has the chemical potential of X(H₂O)₁₂, less that of (H₂O)₁₂ at a twelfth of the liquid's concentration. One minimum so stands for the liquid's many arrangements. Bound waters may come off as it relaxes, which leaves more than 12 outer ones, and those further ones are subtracted at water's own chemical potential. The solute's conformation isn't searched again among the waters, so it may keep an inner hydrogen bond that they would really open. A free ligand, or an ion with only water's ligands, usually has the mean of two or three independent searches. Any CCSD(T) value with outer waters is ωB97M-V's, plus what CCSD(T) changes in the reaction without them, in which each proton is for this counted as H₃O⁺ less H₂O. There is none if a species has another form among the waters.", "free_energies": "All methods share the terms for nuclear motion: a rigid rotor with B3LYP-D4's unscaled harmonic vibrations, from differences of its forces, with Grimme's free-rotor entropy for modes under about 100 cm⁻¹. Small imaginary wavenumbers, which waters' nearly free turns often give, count as real. The terms include the spin's multiplicity and the symmetry number, which for a complex and its clusters is that of its donors on the nearest ideal polyhedron, halved if it's chiral and its ligand isn't. A linear complex has the whole molecule's, if that is larger. Other forms, conformers and orbital degeneracy aren't counted. Solutes are at 1 mol/L, and water is the pure liquid.", "energies": "Final energies are single points by PySCF, in the def2-TZVPD basis with density fitting, in SMD's continuum of water at 25 °C, with SMD18's radii for Br and I and at least 2 Å for each metal. Elements past Kr have def2's scalar-relativistic core potentials, and there is no other relativity, no spin–orbit coupling and no counterpoise correction. The second continuum is C-PCM, with 1.2 times the van der Waals radii (1.32 Å for H, and at least 2.4 Å for metals) and no surface tensions. The values in a vacuum are on the same structures. There most ions with two or more negative charges don't bind their last electrons, which only the basis holds in. CCSD(T) is a composite estimate of its basis limit in a vacuum, with ωB97M-V's solvation energy added: Hartree–Fock in quadruple zeta, MP2's correlation extrapolated from triple and quadruple zeta (both by PySCF), and Psi4's DLPNO-CCSD(T) less its local MP2 in triple zeta, with its normal cut-offs, but for a tight one on pairs and looser ones on triples. The bases are jun-cc-pV(n+d)Z for H, B to F and Al to Cl, cc-pwCVnZ for the d block, and aug-cc-pwCVnZ less its highest diffuse shell for the heavier p block, with core potentials from Cu on. The d block's outer cores and the heavier p block's d shells are correlated, and other cores are frozen. On 14 small reactions of ours, the local approximation was 0.014 eV (0.6% of their mean size) from canonical CCSD(T) on average, and at most 0.04 eV (3%), and bound every complex a little too weakly.", "water": "With outer waters, a water molecule's chemical potential is the step from (H₂O)₁₂ to (H₂O)₁₃, by the means of about 16 searches of each. Without them, it's that of one molecule in the continuum, at 55.34 mol/L.", "properties": "Charges, spins and Wiberg's bond orders are of ωB97M-V's orbitals in SMD, in intrinsic atomic orbitals that are built on the free atoms' Hartree–Fock orbitals. The frontier levels are that calculation's too, where the lowest empty one is often a diffuse state, and the dipole is about the centre of mass.", "tests": "Of 464 species that were searched again with twice the starts, 13 came out over 14 kJ/mol lower with outer waters, which is 2.5 powers of ten in a constant, and 13 as much higher. The largest fall was 25 kJ/mol. Of 925 searches of outer waters on ions that had several, 1 ended over 25 kJ/mol above their middle one, or the lower of two. Such a stray is left out, but wouldn't be noticed in a complex with a ligand, which nearly always has only one. In 189 reactions with no outer waters, ωB97M-V/def2-QZVPPD was 2.9 kJ/mol from the main method on average (4.2% of their free energies' mean size). In 189 reactions with no outer waters, ωB97M-V by Psi4 was 0.9 kJ/mol from the main method on average (1.3% of their free energies' mean size).", "runs": "The runs below include those on rival forms, whose warnings needn't apply to the forms that are used."}, "results": [{"model": "with 12 outer waters", "equation": "[TeOF(OH)₄]⁻ + HF ⇌ [TeOF₂(OH)₃]⁻ + H₂O", "known_error": "We found too few measured constants of this sort to check it. As a rough guide, this is the check of our binding constants. Against 553 binding constants that were measured, or follow from measured constants, ωB97M-V's values with 12 outer waters were 2.5 powers of ten off on average (50% of their mean size), with a mean error of +1.8.", "scatter": "Independent searches of one solute's outer waters scatter by about 6 kJ/mol, which here is a standard deviation of about 1.5 in the value.", "log₁₀ K of exchange": {"ωB97M-V": -0.2, "PBE0-D3(BJ)": -2.0, "r²SCAN-D4": -2.0, "CCSD(T)": -1.0}, "agreement": "The 4 methods agree in sign, and span 1.8. They share the structures and the model of the water, whose errors aren't in that spread."}, {"model": "with no outer waters", "equation": "[TeOF(OH)₄]⁻ + HF ⇌ [TeOF₂(OH)₃]⁻ + H₂O", "known_error": "We found too few measured constants of this sort to check it. As a rough guide, this is the check of our binding constants. Against 553 binding constants that were measured, or follow from measured constants, ωB97M-V's values with no outer waters were 9.3 powers of ten off on average (185% of their mean size), with a mean error of +9.3.", "log₁₀ K of exchange": {"ωB97M-V": 4.9, "PBE0-D3(BJ)": 4.7, "r²SCAN-D4": 5.3, "LC-ωPBE-D3(BJ)": 5.1, "CCSD(T)": 4.1}, "agreement": "The 5 methods agree in sign, and span 1.2, or 24% of ωB97M-V's value. They share the structures and the model of the water, whose errors aren't in that spread.", "in_another_continuum": {"ωB97M-V in C-PCM": 5.1}}], "free_energy's_parts_kJ_per_mol": {"ωB97M-V energy in a vacuum": -27.6, "ωB97M-V SMD solvation": -9.8, "B3LYP-D4 nuclear motion, with spin and symmetry": 9.5, "total with no outer waters": -27.9, "ωB97M-V change to the model with outer waters": 28.9, "total with 12 outer waters": 1.0}, "species": [{"species": "[TeOF(OH)₄]⁻", "spin": "singlet", "coordination_number": 6, "shape": "octahedral", "opposite_each_other": ["F and OH", "O and OH", "OH and OH"], "bonds_to_the_centre": [{"donor": "F", "B3LYP-D4_lengths_Å": [2.004], "ωB97M-V_bond_orders": [0.4]}, {"donor": "O", "B3LYP-D4_lengths_Å": [1.855], "ωB97M-V_bond_orders": [0.94]}, {"donor": "OH", "B3LYP-D4_lengths_Å": [1.975, 1.987, 1.991, 1.997], "ωB97M-V_bond_orders": [0.6, 0.58, 0.56, 0.57]}], "ωB97M-V_charges_e": {"Te": 2.82, "F": -0.66, "OH, on average": -0.5, "O": -1.14}, "most_positive_proton": {"on": "O", "ωB97M-V_charge_e": 0.411, "B3LYP-D4_bond_length_Å": 0.974}, "ωB97M-V_levels_eV": {"highest filled": -10.481, "lowest empty": -0.118}, "ωB97M-V_dipole_D": 3.26, "ωB97M-V_SMD_solvation_energy_kJ_per_mol": -300.4, "CCSD_T1_diagnostic": 0.0157, "B3LYP-D4_zero_point_energy_kJ_per_mol": 152.3, "symmetry_number": 1, "searched": {"relaxations by the learned potential": 264, "constitutions ranked by DFT": 10, "forms that DFT began to relax": 8}, "its_clusters_with_outer_waters": [{"hydrogen_bonds_given_to_the_outer_waters": 4, "hydrogen_bonds_taken_from_them": 7, "ωB97M-V_charge_on_them_e": -0.19, "B3LYP-D4_bonds_to_the_centre_Å": {"F": [1.99], "O": [1.885], "OH": [1.945, 1.974, 1.977, 2.002]}, "ωB97M-V_chemical_potential_less_that_with_no_outer_waters_kJ_per_mol": 1.5}]}, {"species": "HF", "spin": "singlet", "most_positive_proton": {"on": "F", "ωB97M-V_charge_e": 0.511, "B3LYP-D4_bond_length_Å": 0.936}, "ωB97M-V_most_negative_donor's_charge_e": -0.51, "ωB97M-V_levels_eV": {"highest filled": -14.327, "lowest empty": 2.126}, "ωB97M-V_dipole_D": 2.17, "ωB97M-V_SMD_solvation_energy_kJ_per_mol": -17.9, "CCSD_T1_diagnostic": 0.01, "B3LYP-D4_zero_point_energy_kJ_per_mol": 23.4, "symmetry_number": 1, "searched": {"relaxations by the learned potential": 88, "constitutions ranked by DFT": 1, "forms that DFT began to relax": 1}, "its_clusters_with_outer_waters": [{"hydrogen_bonds_given_to_the_outer_waters": 1, "hydrogen_bonds_taken_from_them": 2, "ωB97M-V_charge_on_them_e": 0.17, "ωB97M-V_chemical_potential_less_that_with_no_outer_waters_kJ_per_mol": -12.1}, {"hydrogen_bonds_given_to_the_outer_waters": 1, "hydrogen_bonds_taken_from_them": 1, "ωB97M-V_charge_on_them_e": 0.16, "ωB97M-V_chemical_potential_less_that_with_no_outer_waters_kJ_per_mol": -9.1}, {"hydrogen_bonds_given_to_the_outer_waters": 1, "hydrogen_bonds_taken_from_them": 2, "ωB97M-V_charge_on_them_e": 0.17, "ωB97M-V_chemical_potential_less_that_with_no_outer_waters_kJ_per_mol": -8.6}]}, {"species": "[TeOF₂(OH)₃]⁻", "spin": "singlet", "coordination_number": 6, "shape": "octahedral", "opposite_each_other": ["F and OH", "F and OH", "O and OH"], "bonds_to_the_centre": [{"donor": "F", "B3LYP-D4_lengths_Å": [1.991, 1.995], "ωB97M-V_bond_orders": [0.42, 0.41]}, {"donor": "O", "B3LYP-D4_lengths_Å": [1.837], "ωB97M-V_bond_orders": [0.99]}, {"donor": "OH", "B3LYP-D4_lengths_Å": [1.968, 1.976, 1.983], "ωB97M-V_bond_orders": [0.6, 0.59, 0.6]}], "ωB97M-V_charges_e": {"Te": 2.86, "F, on average": -0.65, "OH, on average": -0.48, "O": -1.11}, "most_positive_proton": {"on": "O", "ωB97M-V_charge_e": 0.416, "B3LYP-D4_bond_length_Å": 0.975}, "ωB97M-V_levels_eV": {"highest filled": -10.774, "lowest empty": -0.36}, "ωB97M-V_dipole_D": 9.2, "ωB97M-V_SMD_solvation_energy_kJ_per_mol": -297.3, "CCSD_T1_diagnostic": 0.0159, "B3LYP-D4_zero_point_energy_kJ_per_mol": 122.5, "symmetry_number": 1, "searched": {"relaxations by the learned potential": 264, "constitutions ranked by DFT": 9, "forms that DFT began to relax": 7}, "B3LYP-D4_harmonic_wavenumbers_cm⁻¹": "162 170 180 186 228 253 259 265 278 283 300 324 464 472 548 562 572 757 985 1008 1024 3727 3733 3735", "B3LYP-D4_atoms_Å": "Te 0.000 0.000 0.000; F 1.472 -0.307 1.305; F 1.189 1.437 -0.707; O 1.054 -1.190 -1.185; O -0.872 1.133 1.155; O -0.899 -1.632 0.635; O -1.262 0.339 -1.482; H 1.735 -0.664 -1.645; H -0.566 -2.416 0.162; H -1.002 -0.179 -2.266", "its_clusters_with_outer_waters": [{"hydrogen_bonds_given_to_the_outer_waters": 3, "hydrogen_bonds_taken_from_them": 5, "ωB97M-V_charge_on_them_e": -0.08, "B3LYP-D4_bonds_to_the_centre_Å": {"F": [1.98, 1.989], "O": [1.855], "OH": [1.957, 1.966, 1.968]}, "ωB97M-V_chemical_potential_less_that_with_no_outer_waters_kJ_per_mol": 11.5}], "the_first_cluster's_B3LYP-D4_atoms_Å": "Te 0.000 0.000 0.000; F 1.618 -0.165 1.129; F 0.830 1.652 -0.734; O 1.145 -0.929 -1.300; O -0.809 1.010 1.328; O -0.586 -1.736 0.685; O -1.480 0.216 -1.279; H 0.958 -0.658 -2.249; H -0.705 -2.389 -0.070; H -1.486 -0.489 -1.987; O -3.187 -2.098 1.526; H -2.242 -1.949 1.287; H -3.655 -1.467 0.933; O -3.153 2.320 1.009; H -2.261 1.891 1.075; H -3.695 1.617 0.599; O -3.005 -4.626 0.371; H -3.196 -3.753 0.795; H -3.823 -4.869 -0.089; O -1.636 -1.748 -3.129; H -2.509 -1.869 -3.531; H -1.497 -2.510 -2.510; O 1.685 -3.678 -1.236; H 2.181 -3.869 -2.046; H 1.554 -2.703 -1.242; O -1.062 -3.543 -1.215; H -1.692 -4.121 -0.720; H -0.174 -3.958 -1.255; O 0.236 -1.575 4.269; H 0.057 -1.940 5.148; H -0.607 -1.124 4.000; O -1.973 -0.230 3.423; H -1.539 0.224 2.654; H -2.577 -0.866 2.994; O 2.194 0.379 4.387; H 2.273 0.630 5.318; H 1.492 -0.316 4.375; O 0.678 -0.497 -3.886; H -0.202 -0.936 -3.840; H 0.490 0.425 -4.118; O -4.026 -0.086 -0.221; H -4.654 -0.201 -0.950; H -3.139 -0.005 -0.647; O -4.041 2.756 3.569; H -4.450 3.633 3.553; H -3.729 2.608 2.641"}], "run_times": ["a search by a learned potential (OrbMol-v2, with a cheap continuum), with single points by B3LYP-D4 in C-PCM water in PySCF, 4 runs (2 to 14 atoms): 18 to 118 s each on 8 vCPUs (AMD EPYC).", "relaxation of the likeliest forms by B3LYP-D4 in C-PCM water, in PySCF, 3 runs (11 to 14 atoms): 48 to 192 s each on 8 vCPUs (Intel Xeon).", "a search by a learned potential (OrbMol-v2, with a cheap continuum), with single points and forces by B3LYP-D4 in C-PCM water in PySCF, 2 runs (13 to 14 atoms): 101 to 126 s each on 8 vCPUs (AMD EPYC, Intel Xeon).", "relaxation of the likeliest forms by B3LYP-D4 in C-PCM water, in PySCF, 3 runs (2 to 10 atoms): 16 to 269 s each on 4 vCPUs (AMD EPYC).", "vibrations by B3LYP-D4 in C-PCM water, in PySCF, 4 runs (2 to 11 atoms): 5 to 229 s each on 4 vCPUs (AMD EPYC).", "def2-TZVPD single points in PySCF, in four functionals in SMD water, and in ωB97M-V also in C-PCM and a vacuum, 10 runs (2 to 11 atoms): 9 to 174 s each on 4 vCPUs (AMD EPYC).", "a search of outer waters by a learned potential (OrbMol-v2, with a cheap continuum), 5 runs (38 to 47 atoms): 374 to 795 s each on 32 vCPUs (AMD EPYC, Intel Xeon).", "relaxation with outer waters by B3LYP-D4 in C-PCM water, in PySCF, 5 runs (38 to 47 atoms): 313 to 885 s each on 16 vCPUs (AMD EPYC, Intel Xeon).", "vibrations with outer waters by B3LYP-D4 in C-PCM water, in PySCF, 7 runs (38 to 47 atoms): 856 to 1,812 s each on 32 vCPUs (AMD EPYC, Intel Xeon).", "def2-TZVPD single points in PySCF, in three functionals in SMD water, 2 runs (46 to 47 atoms): 797 to 931 s each on 16 vCPUs (AMD EPYC, Intel Xeon).", "def2-TZVPD single points in PySCF, in three functionals in SMD water, 3 runs (38 atoms): 551 to 857 s each on 8 vCPUs (AMD EPYC, Intel Xeon)."]}